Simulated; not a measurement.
{"formula": "NaPr2(SO4)2F3", "space_group": "C2/c", "property": "lattice thermal conductivity", "of": {"temperature_K": 600}, "method": {"name": "the phonons' Boltzmann equation with three-phonon, four-phonon and isotope scattering, and wave-like tunnelling between branches, on forces from r²SCAN", "program": "Our DFT code, phono3py 4.13 and FourPhonon 1.3, with our own scripts for the force constants", "known_error": "In our tests near 300 K, some in PBEsol, crystals that were too anharmonic for this method or had imaginary modes came out at 0.3 to 4 times the measured value."}, "notes": ["The crystal is taken as perfectly ordered, and any mixing of its elements on one kind of site, as in a solid solution, would usually lower the conductivity, and greatly if their masses differ widely.", "An element's sites are numbered in the order in which the structure lists them.", "Wavevectors q are in the reciprocal axes of the conventional cell.", "Our tests of these vibrations against measurement had no crystal with a partly filled 4f shell in the core.", "The remaining notes are on the crystal's structure and ground state.", "Pr is calculated as trivalent, with its 4f electrons held in the core, so their moment and levels are left out. Its PAW file is pslibrary's, regenerated with an added f projector that was set by agreement with VASP.", "Pr's filled 4f level can really lie above the anions' bands, and narrow the gap greatly.", "The gap in r²SCAN is usually too narrow, unless a real 4f level lies inside it."], "caution": "Some of these results are doubtful; see the notes after them.", "structure": {"cell": {"a": 15.656, "b": 6.93, "c": 8.241, "beta": 115.71}, "sites": [["Na", "4e", 0, 0.1223, 0.25], ["Pr", "8f", 0.1197, 0.4086, 0.962], ["S", "8f", 0.1786, 0.0853, 0.6619], ["O", "8f", 0.1197, 0.0901, 0.1139], ["O", "8f", 0.1308, 0.2357, 0.5263], ["O", "8f", 0.1943, 0.1504, 0.8451], ["O", "8f", 0.2249, 0.4527, 0.3208], ["F", "4e", 0, 0.7886, 0.25], ["F", "8f", 0.0446, 0.4436, 0.1602]], "relaxed_in": "r²SCAN", "starting_structure": "a calculated one from the Materials Project"}, "values": {"conductivity_W_per_m_K": null}, "ground_state": {"method": "r²SCAN", "program": "our DFT code", "energy_above_hull_meV_per_atom": 0, "magnetic_order_without_4f_moments": "none"}, "notes_on_the_results": {"notes": ["The conductivity isn't settled, since at 600 K the calculated widths of its phonons are on average 9.1% of their frequencies, and we trust this perturbation theory only up to 8%. Without four-phonon scattering, whose calculated rates are unsure once they are so high, the mean width would be 4.6%. The fitted force constants give no imaginary phonon.", "The solution itself came to 1.11 W/(m K), as a mean over directions. That and the figures below may be far off, and count as no values. In our tests, crystals that were too anharmonic mostly came out at 0.4 to 0.9 times their measured conductivities, but CuI at 4 times. The force constants were fitted to the forces in 70 randomly displaced supercells, with Born charges found by perturbation theory in our DFT code with r²SCAN.", "By direction, the solution came to 0.96 W/(m K) along a, 1.11 along b and 1.24 along c.", "The heat capacity is 2.92 MJ/(m³ K). In displacements as large as classical thermal motion's, the cubic forces are 19% of the harmonic ones. The strongest bonds set that figure, which says little of a loosely held atom. Over all the modes, most of which carry little heat, the phonons' widths are on average 9.1% of their frequencies, and would be 4.6% without four-phonon scattering. Four-phonon collisions make 24% of the scattering of those that carry the heat.", "Half of the heat is carried by phonons below 56 cm⁻¹, and nine tenths below 270, in a spectrum that reaches 1236 and whose widest gap runs from 660 to 1011. Half is carried by free paths of over 5.0 nm, in modes that hold 0.58% of the heat capacity. Half is carried by phonons that are faster than 2.8 km/s, and half by those that live longer than 1.9 ps. These medians follow whichever modes still carry the heat, so more scattering can raise them.", "By frequency, in steps of 100 cm⁻¹ from zero, the shares of the heat are 80, 8, 3, 3, 1 and 1%, with 5% above 600. By branch, counted from the lowest at each wavevector, the first 6 carry 29, 26, 19, 3, 1 and 1%, and the other 90 together 20%.", "These are the 8 modes with the largest shares of the heat on this mesh of 150 wavevectors, each with its number of equivalent wavevectors, its frequency, speed and lifetime, and their joint share: branch 3 at q = (0, 1/5, 0), ×2, 58 cm⁻¹, 5.5 km/s, 2.5 ps, 4.0%; branch 1 at q = (0, 0, 1/5), ×2, 29 cm⁻¹, 3.1 km/s, 8.7 ps, 3.5%; branch 3 at q = (1/3, 0, 0), ×2, 44 cm⁻¹, 5.3 km/s, 3.1 ps, 3.2%; branch 3 at q = (1/3, 0, −1/5), ×2, 52 cm⁻¹, 5.5 km/s, 2.4 ps, 3.0%; branch 3 at q = (0, 0, 1/5), ×2, 51 cm⁻¹, 5.3 km/s, 2.6 ps, 3.0%; branch 1 at q = (1/3, 0, 0), ×2, 22 cm⁻¹, 2.7 km/s, 10 ps, 2.8%; branch 2 at q = (0, 1/5, 0), ×2, 31 cm⁻¹, 3.1 km/s, 5.3 ps, 2.7%; branch 1 at q = (0, 1/5, 0), ×2, 26 cm⁻¹, 2.7 km/s, 6.8 ps, 2.6%. The modes nearest Γ also stand for the longer waves that the mesh misses, so their shares, and those of the lowest frequencies, depend on the mesh. The four-phonon rates are sampled at random, so the lifetime and share of a mode that is scattered mostly that way can be far off.", "It would be 26% higher without four-phonon scattering, the same with one isotope of each element, and the same by relaxation times. Tunnelling between modes gives 49% of it, or 0.54 W/(m K), which is left out of the shares of the heat above. Our own correction for the longest sound waves, which phono3py's mesh samples poorly, gives 10% of the conductivity. In grains of 100 nm, whose walls scatter every phonon, it is 1.06 W/(m K), or 95% as much. That includes 0.54 W/(m K) of tunnelling, which was calculated again with the walls' scattering added to the modes' widths. Of the heat in those grains, tunnelling aside, half is carried below 58 cm⁻¹ and nine tenths below 314, and the lowest three branches carry 72%. With tunnelling, the conductivity within such a grain is 0.92 W/(m K) along a, 1.06 along b and 1.18 along c. Tunnelling isn't calculated again for the mean values without four-phonon scattering and with one isotope of each element, but is held at 0.54 W/(m K).", "By the fitted force constants, the lowest optical mode at Γ is 65 cm⁻¹, with 53% of its kinetic energy on O (23% on O2 and 14% on O1) and 31% on Pr; and the lowest mode of the waves that double the cell, at the zone-boundary point q = (1, 0, 0), is 53 cm⁻¹, moving the atoms mostly along b, with 46% of its kinetic energy on Pr, 27% on O, 13% on S and 11% on F. A mode can be low because its atoms are heavy, so these shares needn't show which atom is held most loosely.", "At 600 K its phonons are strongly damped. Heat then also shifts their frequencies, which is left out, and can change the value by a third or more. The 4f levels of Pr, which scatter phonons and hold heat in a real crystal, are left out.", "A separate calculation of its harmonic spectrum, by frozen waves, found no imaginary mode at its own wavevectors."]}, "run_times": {"this_property": ["Drawing of randomly displaced supercells: 5 s on 4 vCPUs (AMD EPYC).", "Our DFT code, r²SCAN single point, 74 runs: from 10 s (96 atoms, 4 k-points) to 41 s (160 atoms, 6 k-points) on 16 vCPUs, summing to 25 min.", "Our DFT code, r²SCAN DFPT permittivity and Born charges with their ground state (32 atoms, 30 k-points): 3.1 min on 16 vCPUs (AMD EPYC).", "phono3py and FourPhonon, phonon Boltzmann transport with three-phonon scattering and randomly sampled four-phonon processes, after a fit of force constants to given forces (32 atoms, 150 three-phonon q-points): 8.6 min on 16 vCPUs (Intel Xeon).", "Together these used 9.8 vCPU-hours."]}}